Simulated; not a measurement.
{"formula": "SrEuI2F2", "space_group": "P4mm", "property": "relaxed structure and formation energy", "method": {"name": "r²SCAN+rVV10", "program": "our DFT code", "known_error": "On layered crystals in our tests, it missed measured formation enthalpies by 0.08 eV per atom and volumes by 1.9% on average; but in 131 F-rich crystals, r²SCAN+rVV10, mostly without a U, made every volume smaller than the measured one, by 6% on average. Its competing phases and elements may have used any of our builds. Put on one zero, their energies agreed within 0.13 meV per atom in nine of ten, but about one magnetic run in fifty ended in another state."}, "notes": ["The values with spin–orbit coupling rest on a further run, with no atom moved and the spins started along c. All the others leave it out. In our tests on six compounds, our DFT code and VASP differed by 0.01 eV per atom on average in the coupling's effect on the formation energy.", "The hull is built from a list of measured and predicted phases of these elements, in the same method. Most of those were relaxed by a learned potential and then loosely by DFT, which in a few left the potential's cell as it was.", "A label such as I1 counts that element's sites, in the structure's order.", "Our list of phases has no other structure of this formula, so none was compared.", "r²SCAN can make the volume of a compound of divalent Eu 5% too small.", "With spin–orbit coupling a gap in r²SCAN+rVV10 is usually too narrow, so it needn't be nearer the real one than the gap without.", "r²SCAN+rVV10 can choose the wrong magnetic order, or give one to a crystal that really has none."], "caution": "Some of these results are doubtful; see the notes after them.", "structure": {"cell": {"a": 4.221, "c": 8.777}, "sites": [["Sr", "1a", 0, 0, 0], ["Eu", "1b", 0.5, 0.5, 0.3053], ["I", "1a", 0, 0, 0.4808], ["I", "1b", 0.5, 0.5, 0.8167], ["F", "2c", 0.5, 0, 0.151]], "relaxed_in": "r²SCAN+rVV10", "before_relaxation": {"source": "a calculated one from the Open Quantum Materials Database", "space_group": "P4mm", "cell": {"a": 4.114, "c": 8.695}, "sites": [["Sr", "1a", 0, 0, 0], ["Eu", "1b", 0.5, 0.5, 0.3054], ["I", "1a", 0, 0, 0.4913], ["I", "1b", 0.5, 0.5, 0.8125], ["F", "2c", 0.5, 0, 0.1623]]}}, "values": {"formation_energy_eV_per_atom": -3.122, "energy_above_hull_meV_per_atom": 0, "cohesive_energy_eV_per_atom": 4.63, "band_gap_eV": 1.49, "gap_is_direct": false, "least_direct_gap_eV": 1.55, "density_g_per_cm3": 5.64, "volume_Å3_per_atom": 26.07, "magnetic_order": "ferromagnetic", "kind_of_order_is_decided_in_this_method": false, "net_moment_μB_per_formula_unit": 7.0, "formation_energy_with_spin_orbit_eV_per_atom": -3.11, "band_gap_with_spin_orbit_eV": 1.23, "dimensions_of_bonding": 2, "is_polar": true, "nearest_neighbours_Å": {"Sr–F": 2.49, "Eu–F": 2.51, "Eu–I": 3.36, "Sr–I": 3.39}, "neighbours": {"Sr": "4 F at 2.49 Å and 4 I at 3.39 Å [SrF₄I₄ square antiprism; 1 more I at 4.22 Å]", "Eu": "4 F at 2.51 Å and 4 I at 3.36 Å [EuF₄I₄ square antiprism]", "I1": "4 Eu at 3.36 Å", "I2": "4 Sr at 3.39 Å", "F": "2 Sr at 2.49 Å and 2 Eu at 2.51 Å"}, "lowest_mixture_of_other_formulas": [{"formula": "EuIF", "space_group": "P4/nmm", "share_of_atoms": 0.5, "formation_energy_eV_per_atom": -3.071, "structure_is_by_analogy": true}, {"formula": "SrIF", "space_group": "P4/nmm", "share_of_atoms": 0.5, "formation_energy_eV_per_atom": -3.175, "structure_is_from": "the Materials Project"}], "energy_above_that_mixture_meV_per_atom": 0}, "notes_on_the_results": {"notes": ["DFT reaches this structure both by itself and after a learned potential has taken the relaxation's first steps. No distortion of lower symmetry was looked for, except any that an order of spins or orbitals brings, so the crystal may be unstable against one.", "The lowest orders that were compared lie within 1 meV per magnetic atom of each other, so in this method the crystal would order only below about 10 K, if at all, unless other pairs of spins couple more strongly.", "Through its 4 I and 4 F, Sr shares faces with 4 Sr, edges with 4 Eu, and corners with 4 Sr. Through its 4 I and 4 F, Eu shares faces with 4 Eu, edges with 4 Sr, and corners with 4 Eu.", "The strongest bonds, judged by their lengths, form layers, and the shortest contact between those is I–I at 4.19 Å.", "The formation energy is relative to fcc Sr (ferromagnetic in r²SCAN+rVV10, unlike the real metal; the moments lower that metal by about 8 meV per Sr atom), distorted bcc Eu (antiferromagnetic in r²SCAN+rVV10), solid I₂ and F₂ molecules.", "The magnetic order is undecided, since the lowest states are too close to rank with confidence.", "The gap depends on the order: in r²SCAN+rVV10 and on the same k-points, another state, with opposed spins and no net moment, has a gap that is 0.10 eV wider.", "The band gap is indirect, from M to Γ. Both edges of the gap belong to the majority spin. The least direct gap within one spin lies at Γ. r²SCAN puts europium's filled 4f states too high, so the real gap may be much wider than r²SCAN's."]}, "run_times": {"relaxation_and_ground_state": ["The learned potential PET-OMat, first guess at the structure, which DFT may not use (6 atoms): 9 s on 4 vCPUs (AMD EPYC).", "Our DFT code, r²SCAN+rVV10 single point, 9 runs (spin-polarised): from 10 s (6 atoms, 64 k-points, light settings) to 20 s (12 atoms, 32 k-points, light settings) on 4 vCPUs (Intel Xeon), summing to 2.5 min.", "Our DFT code, r²SCAN+rVV10 relaxation, 3 runs (6 atoms, spin-polarised): from 19 s (64 k-points, 2 steps) to 42 s (64 k-points, 7 steps) on 4 vCPUs (Intel Xeon), summing to 88 s.", "Our DFT code, r²SCAN+rVV10 relaxation, 3 runs (spin-polarised, 2 steps): from 7 s (6 atoms, 392 k-points) to 23 s (6 atoms, 294 k-points) on 16 vCPUs, summing to 48 s.", "Our DFT code, r²SCAN+rVV10 single point with band energies (6 atoms, 392 k-points, bands at 64 k-points, spin-polarised): 25 s on 16 vCPUs (Intel Xeon).", "Our DFT code, r²SCAN+rVV10 single point with band energies, 2 runs (6 atoms, spin-polarised): 18 s (75 k-points, bands at 13 k-points) and 36 s (392 k-points, bands at 7 k-points) on 4 vCPUs (Intel Xeon).", "Our DFT code, r²SCAN+rVV10+SOC single point with band energies (6 atoms, 75 k-points, bands at 13 k-points): 31 s on 4 vCPUs (Intel Xeon).", "Our DFT code, r²SCAN+rVV10+SOC single point with band energies (6 atoms, 75 k-points, with a search for the band edges over many further k-points): 21 s on 16 vCPUs (Intel Xeon).", "Together these used 47 vCPU-minutes."]}}